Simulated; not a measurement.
{"formula": "BaMg2As2", "space_group": "P-3m1", "property": "phonon spectrum", "method": {"name": "harmonic phonons by finite displacements in r²SCAN+rVV10", "program": "The DFT code for the forces and phonopy 4.13 for the interpolation, with our own scripts for the force constants and sums", "known_error": "In our tests of r²SCAN on insulators without moments, the highest optical frequency at Γ, without any longitudinal shift, was typically 1.3% from the measured one (91 crystals) and the entropy at 298 K 1.2% (62), with nine in ten within about 6 and 4%, but one soft polar mode was 30% too low."}, "notes": ["The force constants are from frozen waves at 8 distinct wavevectors, on a superlattice that is at least 15 Å across.", "The LO–TO splitting is from Born charges and ε∞ found by perturbation theory with r²SCAN.", "The optical frequencies at Γ are without the shift of the longitudinal modes.", "The sums over the modes are given whether or not the crystal survives to each temperature, and leave out anharmonicity and thermal expansion.", "An instability between the calculated wavevectors could be missed, as could a weak one to a uniform strain.", "The Debye temperature is that of a Debye spectrum with the same mean frequency, and can lie far from the usual one, which rests on the sound waves.", "The dispersion's lines are in the reciprocal axes of the conventional cell, and run from Γ up to the wave that doubles the primitive cell. A point with * is interpolated, which is least sure for the lowest branches, and can make a real mode imaginary. At ζ = 0 the longitudinal modes have their shift for that direction.", "The remaining notes are on the crystal's structure and ground state.", "The gap in r²SCAN+rVV10 is typically 20 to 30% too narrow, by our tests."], "structure": {"cell": {"a": 4.47, "c": 7.723}, "sites": [["Ba", "1a", 0, 0, 0], ["Mg", "2d", "1/3", "2/3", 0.3772], ["As", "2d", "1/3", "2/3", 0.7265]], "relaxed_in": "r²SCAN+rVV10", "starting_structure": "a calculated one from the Materials Project"}, "values": {"has_imaginary_modes": false, "highest_frequency_cm-1": 306, "optical_frequencies_at_gamma_cm-1": [94, 94, 105, 105, 125, 171, 238, 238, 253, 258, 258, 276], "highest_longitudinal_frequency_at_gamma_cm-1": 305, "frequencies_at_zone_boundary_cm-1": {"A": [56, 56, 69, 69, 99, 100, 111, 111, 181, 238, 238, 256, 257, 257, 304], "L": [71, 75, 88, 96, 129, 129, 140, 168, 169, 211, 216, 220, 251, 278, 306], "M": [77, 80, 92, 100, 123, 129, 144, 166, 169, 210, 220, 220, 251, 275, 301]}, "dispersion_cm-1": {"(ζ, 0, 0)": {"ζ = 0": [0, 0, 0, 94, 104, 105, 105, 125, 171, 238, 253, 258, 258, 276, 283], "ζ = 1/8*": [30, 33, 51, 95, 107, 109, 112, 126, 170, 235, 246, 247, 256, 280, 286], "ζ = 1/4": [53, 61, 87, 97, 113, 118, 121, 141, 166, 227, 228, 236, 254, 281, 293], "ζ = 3/8*": [69, 76, 96, 98, 117, 126, 141, 159, 163, 213, 221, 227, 252, 278, 298], "ζ = 1/2": [77, 80, 92, 100, 123, 129, 144, 166, 169, 210, 220, 220, 251, 275, 301]}, "(ζ, ζ, 0)": {"ζ = 0": [0, 0, 0, 94, 104, 105, 105, 125, 171, 238, 253, 258, 258, 276, 283], "ζ = 1/6*": [60, 70, 91, 101, 112, 123, 128, 144, 164, 224, 228, 228, 254, 284, 287], "ζ = 1/4": [78, 82, 97, 110, 120, 138, 147, 157, 162, 212, 213, 219, 255, 282, 286], "ζ = 1/3*": [81, 91, 91, 116, 132, 132, 158, 162, 162, 208, 208, 215, 254, 282, 282], "ζ = 1/2": [77, 80, 92, 100, 123, 129, 144, 166, 169, 210, 220, 220, 251, 275, 301]}, "(0, 0, ζ)": {"ζ = 0": [0, 0, 0, 94, 94, 105, 105, 158, 171, 238, 238, 253, 258, 258, 305], "ζ = 1/8*": [17, 17, 26, 91, 91, 106, 106, 151, 174, 238, 238, 253, 257, 257, 305], "ζ = 1/4*": [33, 33, 52, 84, 84, 109, 109, 137, 178, 238, 238, 254, 257, 257, 304], "ζ = 3/8*": [48, 48, 76, 76, 76, 111, 111, 120, 181, 238, 238, 256, 257, 257, 304], "ζ = 1/2": [56, 56, 69, 69, 99, 100, 111, 111, 181, 238, 238, 256, 257, 257, 304]}}, "density_of_states": {"bin_width_cm-1": 20, "percent_of_modes": [0, 1, 2, 10, 11, 8, 12, 6, 9, 0, 9, 9, 8, 4, 7, 2]}, "mean_frequency_cm-1": 168, "mean_frequency_by_element_cm-1": {"Ba": 88, "Mg": 231, "As": 144}, "debye_temperature_of_the_mean_frequency_K": 322, "widest_gap_cm-1": 25, "branch_groups": [{"branches": 9, "range_cm-1": [0, 181], "kinetic_energy_percent": {"As": 58, "Ba": 33}}, {"branches": 6, "range_cm-1": [206, 306], "kinetic_energy_percent": {"Mg": 86, "As": 13}}], "zero_point_energy_meV_per_atom": 31.2, "vibrational_free_energy_meV_per_atom": {"50 K": 31, "100 K": 27, "200 K": 8, "298 K": -22, "600 K": -157, "1000 K": -396}, "vibrational_entropy_J_per_K_mol_atoms": {"50 K": 3.5, "100 K": 11.5, "200 K": 24.7, "298 K": 33.8, "600 K": 50.7, "1000 K": 63.3}, "isochoric_heat_capacity_J_per_K_mol_atoms": {"50 K": 7.4, "100 K": 15.7, "200 K": 21.8, "298 K": 23.4, "600 K": 24.5, "1000 K": 24.8}, "isochoric_specific_heat_at_298_K_J_per_g_K": 0.349, "mean_on_site_force_constant_N_per_m": {"Ba": 70, "Mg": 81, "As": 102}, "rms_displacement_along_one_axis_at_298_K_Å": {"Ba": 0.094, "Mg": 0.098, "As": 0.087}, "rms_displacement_along_one_axis_at_0_K_Å": {"Ba": 0.039, "Mg": 0.058, "As": 0.042}, "rms_displacement_by_axis_at_298_K_Å": {"Ba": {"c": 0.095, "perpendicular to c": 0.094}, "Mg": {"c": 0.094, "perpendicular to c": 0.1}, "As": {"c": 0.086, "perpendicular to c": 0.087}}}, "ground_state": {"method": "r²SCAN+rVV10", "program": "dft", "energy_above_hull_meV_per_atom": 0, "magnetic_order": "none"}, "notes_on_the_results": {"notes": ["The zone's boundary is listed only where a wave doubles the cell. The softest mode there has 76% of its kinetic energy on Ba and 21% on As, and moves the atoms mostly perpendicular to c. Ba moves furthest."]}, "run_times": {"this_property": ["r²SCAN+rVV10 single point, 7 runs (5 atoms, 192 k-points): 14 to 89 s each on 4 vCPUs, summing to 7.5 min.", "r²SCAN+rVV10 single point, 34 runs: from 29 s (10 atoms, 96 k-points) to 2.0 min (20 atoms, 48 k-points) on 16 vCPUs, summing to 33 min.", "r²SCAN DFPT permittivity and Born charges with their ground state (5 atoms, 144 k-points, 600-point k-mesh for the field's response in a reduced basis): 1.9 min on 4 vCPUs (AMD EPYC).", "phonopy, phonon spectrum and thermal properties from given force constants (5 atoms): 2 s on 4 vCPUs (AMD EPYC).", "phonopy, phonon density of states from given force constants (5 atoms): 2 s on 4 vCPUs (AMD EPYC).", "phonopy, phonon dispersion from given force constants (5 atoms): 2 s on 4 vCPUs (AMD EPYC).", "Together these used 9.5 vCPU-hours."]}}